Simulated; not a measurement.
{"formula": "Fe3Pd12Zn", "space_group": "P4/mmm", "property": "relaxed structure and formation energy", "method": {"name": "r²SCAN", "program": "dft", "known_error": "On magnetic metals in our tests, it missed measured formation enthalpies by 0.08 eV per atom and volumes by 2% on average. Its competing phases and elements may have used any of our builds. Put on one zero, their energies agreed within 0.13 meV per atom in nine of ten, but about one magnetic run in fifty ended in another state."}, "notes": ["A learned potential took the relaxation's first steps, and DFT finished it. No distortion of lower symmetry was looked for, except any that an order of spins or orbitals brings, so the crystal may be unstable against one.", "The hull is built from a list of measured and predicted phases of these elements, in the same method. Most of those were relaxed by a learned potential and then loosely by DFT, which in a few left the potential's cell as it was.", "In our tests the cohesive energies of 22 transition metals missed by 0.4 eV per atom on average, and a compound carries its elements' errors in proportion.", "The states at the Fermi level are averaged over about 0.1 eV.", "A label such as Fe1 counts that element's sites, in the structure's order.", "The formation energy is relative to ferromagnetic bcc Fe, fcc Pd (ferromagnetic in r²SCAN, unlike the real metal; the moments lower that metal by about 10 meV per Pd atom) and hcp Zn.", "Our list of phases has no other structure of this formula, so none was compared.", "r²SCAN puts the magnetic metals Cr, Fe and Co too low in energy beside many of their compounds, so one that has been made can seem unstable, most of all where that element is among its competing phases. In our tests, the formation energies of CoSb, Co₂P, Zr₂Co, HfCo₂, FeGe, FeSi and Cr₃Si lay about 0.1 to 0.2 eV per atom above measured ones, but those of Pt's alloys with Cr or Fe (CrPt₃, FePt, FePt₃ and Fe₃Pt) lay about as far below.", "r²SCAN can give a metal moments that are too large, or that the real one lacks, and can choose the wrong order."], "values": {"formation_energy_eV_per_atom": -0.201, "energy_above_hull_meV_per_atom": 17, "cohesive_energy_eV_per_atom": 4.24, "band_gap_eV": 0.0, "states_at_fermi_level_per_eV_per_atom": 0.62, "unenhanced_sommerfeld_coefficient_mJ_per_K2_per_mol_of_atoms": 1.46, "density_g_per_cm3": 10.87, "volume_Å3_per_atom": 14.41, "magnetic_order": "ferromagnetic", "kind_of_order_is_decided_in_this_method": true, "net_moment_μB_per_formula_unit": 13.74, "dimensions_of_bonding": 3, "is_polar": false, "nearest_neighbours_Å": {"Fe–Pd": 2.68, "Pd–Pd": 2.72, "Pd–Zn": 2.73}, "neighbours": {"Fe1 and Fe2": "12 Pd at 2.68 to 2.77 Å [cuboctahedron]", "Pd1, Pd3 and Pd4": "8 Pd at 2.72 to 2.73 Å and 4 Fe at 2.72 to 2.77 Å [cuboctahedron]", "Pd2": "4 Zn at 2.73 Å and 8 Pd at 2.76 Å [cuboctahedron]", "Pd5": "2 Fe at 2.68 Å, 8 Pd (2 at 2.72, 4 at 2.73 and 2 at 2.76 Å) and 2 Zn at 2.76 Å [cuboctahedron]", "Zn": "12 Pd (4 at 2.73 and 8 at 2.76 Å) [cuboctahedron]"}, "shortest_distances_of_other_pairs_Å": {"Fe–Zn": 3.82, "Fe–Fe": 3.86, "Zn–Zn": 3.86}, "lowest_mixture_of_other_formulas": [{"formula": "Fe2Pd7", "space_group": "Fmmm", "share_of_atoms": 0.75, "formation_energy_eV_per_atom": -0.157, "structure_is_by_analogy": true}, {"formula": "Pd2Zn", "space_group": "Pnma", "share_of_atoms": 0.188, "formation_energy_eV_per_atom": -0.48, "structure_is_from": "the Materials Project"}, {"formula": "FePd2", "space_group": "I4/mmm", "share_of_atoms": 0.062, "formation_energy_eV_per_atom": -0.161, "structure_is_from": "Alexandria"}], "energy_above_that_mixture_meV_per_atom": 17}, "structure": {"cell": {"a": 3.864, "c": 15.445}, "sites": [["Fe", "1a", 0, 0, 0], ["Fe", "2g", 0, 0, 0.2526], ["Pd", "1c", 0.5, 0.5, 0], ["Pd", "1d", 0.5, 0.5, 0.5], ["Pd", "2h", 0.5, 0.5, 0.2484], ["Pd", "4i", 0, 0.5, 0.1243], ["Pd", "4i", 0, 0.5, 0.3728], ["Zn", "1b", 0, 0, 0.5]], "relaxed_in": "r²SCAN", "before_relaxation": {"source": "a calculated one from the Alexandria database", "space_group": "P4/mmm", "cell": {"a": 3.902, "c": 15.55}, "sites": [["Fe", "1a", 0, 0, 0], ["Fe", "2g", 0, 0, 0.2523], ["Pd", "1c", 0.5, 0.5, 0], ["Pd", "1d", 0.5, 0.5, 0.5], ["Pd", "2h", 0.5, 0.5, 0.2481], ["Pd", "4i", 0, 0.5, 0.1241], ["Pd", "4i", 0, 0.5, 0.3723], ["Zn", "1b", 0, 0, 0.5]]}}, "run_times": {"relaxation_and_ground_state": ["The learned potential PET-OMat, first guess at the structure, which DFT may not use (16 atoms): 9 s on 4 vCPUs (AMD EPYC).", "r²SCAN single point, 4 runs (16 atoms): from 17 s (200 k-points, spin-polarised, light settings) to 32 s (196 k-points, spin-polarised, light settings) on 4 vCPUs, summing to 1.7 min.", "r²SCAN single point, 19 runs (spin-polarised): from 8 s (16 atoms, 243 k-points, light settings) to 2.2 min (32 atoms, 576 k-points) on 16 vCPUs, summing to 15 min.", "r²SCAN relaxation (16 atoms, 196 k-points, spin-polarised, 6 steps): 16 s on 16 vCPUs (AMD EPYC).", "r²SCAN single point with band energies (16 atoms, 1,152 k-points, bands at 111 k-points, spin-polarised): 1.7 min on 16 vCPUs (Intel Xeon).", "Together these used 4.6 vCPU-hours."]}}